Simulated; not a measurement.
{"formula": "MgF2", "space_group": "P4_2/mnm", "property": "barrier to an ion's migration", "of": {"ion": "F", "charge": -1, "mechanism": "interstitial", "path": "the easiest that leads in all three directions"}, "method": {"name": "r²SCAN in a supercell, on paths from nudged elastic bands in the learned potential PET-MAD", "program": "The DFT code, with UPET 0.3.1 and ASE 3.30 for the paths", "known_error": "For insulators' own interstitials we have compared only four barriers with measurements, and plain r²SCAN was 0.2 to 0.4 eV too low for F in three fluorites, and 0.06 for Ag in AgBr."}, "notes": ["The barrier is the least energy, above the lowest form of one isolated interstitial, at which the hops that were found join into one network in three directions. The energy to make the interstitial, its binding to other defects, and zero-point motion are left out.", "The supercell has 48 atoms and repeats every 8.9 Å, with the crystal's lattice held. The interstitial is made by adding F⁻, against a uniform background charge, so no polaron goes with it.", "The potential's own values, the hops' lengths and the size corrections come from structures that the learned potential PET-MAD relaxed and DFT didn't. The potential was trained on r²SCAN, and has no notion of charge.", "Each energy has its own size correction, for the strain between the defect and its periodic copies, which the potential finds in a cell of 288 atoms.", "Fixed settings of the search for hops, unless a run says otherwise: BFGS relaxes the defect's forms to 0.015 eV/Å or for 150 steps, whichever comes first. A band starts with 5 to 9 images between its ends, and has springs of 1 eV/Å² and the improved tangent. FIRE moves it to 0.3 eV/Å or for 25 steps, and then, with its top image climbing and looser limits for the others, to 0.04 eV/Å or for 80 steps. A band that passes a resting place is split there. A top image that hasn't settled is then moved on its own, by BFGS. A hop is given up if its ends relax to other places, if over 0.12 eV/Å is left on its top image, or if an atom jumps over 2.2 Å between images. In a larger cell BFGS relaxes each form and saddle to 0.01 eV/Å or for 110 steps, with a saddle kept from moving along its band. Any band still running 120 minutes into the search is stopped, and so is any relaxation at 180 minutes.", "Fixed settings of DFT's correction of a hop: it takes up to 10 quasi-Newton steps, which start from the potential's force constants and move no atom over 0.2 Å. They end once the next is predicted to change the energy by under 0.02 eV, or 0.06 after the last that is allowed, and that change is added. A saddle whose first forces reach 0.15 eV/Å (rms) is also tested by a step off it.", "The remaining notes are on the crystal's structure and ground state.", "The gap of a halide in r²SCAN is typically 25 to 35% too narrow, by our tests."], "structure": {"cell": {"a": 4.622, "c": 3.047}, "sites": [["Mg", "2a", 0, 0, 0], ["F", "4f", 0.3029, 0.3029, 0]], "relaxed_in": "r²SCAN", "starting_structure": "a measured one from the Crystallography Open Database"}, "values": {"barrier_in_all_three_directions_eV": 0.01, "hops_calculated_in_DFT": [{"between": "form A and form B", "atoms_move_by_Å": [0.96, 0.86], "saddle_above_the_lowest_form_eV": 0.01}], "energy_above_the_lowest_form_eV": {"form A": 0.0, "form B": 0.01}, "size_correction_in_the_barrier_eV": -0.02, "by_the_learned_potential_alone": {"barrier_in_all_three_directions_eV": 0.03, "energies_along_the_limiting_hop_without_size_correction_eV": [0.0, 0.0, 0.01, 0.01, 0.03, 0.06, 0.04], "limiting_hop_bows_by_Å": 0.0}}, "ground_state": {"method": "r²SCAN", "program": "dft", "energy_above_hull_meV_per_atom": 0, "magnetic_order": "none"}, "notes_on_the_results": {"notes": ["As the potential relaxes it, without DFT, the interstitial can rest in several forms. Form A is at (0.05, 0.46, 0.25), with 2 Mg at 2.04 Å and 4 F at 2.24 to 2.39 Å. Form B, which is 0.03 eV higher, is a pair of F atoms 2.17 Å apart, in place of one on a site of F.", "The limiting hop runs uphill nearly all the way, so the barrier is the interstitial's own energy at its upper end, from which it has next to no barrier against falling back. As the potential relaxes it, form A has equivalent places 0.6 Å apart, which the search counts as one. No saddle was sought for the step between them, so if the path needs that step, the barrier may be higher.", "Where the potential has the limiting hop's saddle, the F that moves farthest has 4 Mg at 2.07 to 2.42 Å and 5 F at 2.22 to 2.54 Å (of the other atoms the nearest is F, at 2.68 Å). If its nearest Mg at the saddle had stayed where they are in the perfect crystal, they would be 2.22 to 2.50 Å away.", "On the potential's interstitial and saddle, r²SCAN found forces of 0.10 eV/Å (rms). Relaxing them in r²SCAN moved atoms by up to 0.08 Å. That took 1 step for the interstitial and 1 step for the saddle.", "The easiest path, which crosses the crystal along c, takes 0.00 eV, by a calculation that rests partly on structures which only the potential relaxed.", "In the supercell the potential has 0.06 eV for the saddle that limits its own easiest path, and on the same structures, with no atom moved, a second potential, PET-OMat, has 0.01 eV.", "The search follows a limited number of forms and hops, and can miss a lower path. Of 3 candidate hops, all were followed to a saddle, and 1 of those proved to be several hops in a row."]}, "run_times": {"this_property": ["The learned potential PET-MAD, relaxations and nudged elastic bands for an interstitial's hops (49 atoms, at least 3 paths, minima and saddles relaxed again with 289 atoms): 9.2 min on 16 vCPUs (AMD EPYC).", "The learned potential PET-MAD, finite-difference Hessian to precondition DFT's steps, 3 runs (49 atoms): 24 to 26 s each on 4 vCPUs (AMD EPYC), summing to 74 s.", "r²SCAN single point, 6 runs (49 atoms, 1 k-point, charged cell): 7 to 14 s each on 4 vCPUs, summing to 56 s.", "Together these used 2.6 vCPU-hours."]}}